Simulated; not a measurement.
{"formula": "CaYNi2Al4", "space_group": "Amm2", "property": "orbital make-up of the electronic states", "method": {"name": "r²SCAN, with Löwdin's projections of the states", "program": "our DFT code", "known_error": "In our tests on 61 crystals, our DFT code and VASP agreed within 0.05 eV on a centre and 1 point on a share nine times in ten, but another choice of orbitals often changes a share by 10 to 60% of itself, and typically moves a centre by 0.1 eV, or by 0.3 for an early metal's d and 0.7 for a metal's p."}, "notes": ["Our DFT code projects the states on free atoms' orbitals, made orthogonal by Löwdin's method, and our own script averages over energy, so counts and shares are approximate.", "A shell's centre is the mean energy of the middle 80% of its filled states, over all its element's atoms, and its marks are the means around their 10% and 90% points. Its count includes its share of the bonds, so a formally empty shell has one too.", "Energies are from the Fermi level, and states are counted down to −12 eV, or −17 for Y 4d and Al 3p. A shell may have gaps between its marks, so its centre is a mean and needn't be a level. Weight in a distant band can pull a mark far out, and the centre too.", "Densities of states are of both spins, and are converged to about 5%, except beside narrow peaks and in dips. Those at the Fermi level are averaged over about 0.1 eV, so beside a steep edge they take in its tail.", "The rest of the states lies in shells that aren't named, such as most elements' outer s, or in no orbital, as between the atoms. Most metals' empty p shells aren't projected on, so their neighbours' counts and shares take in part of that weight.", "The empty d shell of Ca is projected on for the shares, and not for the counts.", "The d shells of Ca and Y are wide enough to take in part of the neighbours' states, so their weight in the filled states and at the Fermi level can be too high."], "structure": {"cell": {"a": 6.955, "b": 4.029, "c": 10.326}, "sites": [["Ca", "2a", 0, 0, 0], ["Y", "2b", 0.5, 0, 0.11], ["Ni", "2a", 0, 0, 0.2716], ["Ni", "2b", 0.5, 0, 0.8366], ["Al", "4c", 0.1942, 0, 0.7221], ["Al", "4c", 0.3082, 0, 0.3887]], "relaxed_in": "r²SCAN", "starting_structure": "a calculated one from the Open Quantum Materials Database"}, "values": {"filled_shells": {"Y 4d": {"electrons_per_atom": 2.1, "centre_eV": -2.13, "lower_mark_eV": -5.6, "upper_mark_eV": -0.3}, "Ni 3d": {"electrons_per_atom": 8.9, "centre_eV": -2.11, "lower_mark_eV": -3.2, "upper_mark_eV": -1.2}, "Al 3p": {"electrons_per_atom": 2.5, "centre_eV": -2.79, "lower_mark_eV": -6.3, "upper_mark_eV": -0.5}}, "states_at_the_fermi_level_per_eV_per_atom": 0.5, "mean_states_per_eV_per_atom_in_ranges_from_the_fermi_level": {"−1.5 to 0 eV": 0.65, "−0.3 to 0 eV": 0.51, "0 to 0.3 eV": 0.45, "0 to 1.5 eV": 0.34}, "shares_at_the_fermi_level_percent": {"Al 3p": 39, "Y 4d": 22, "Ni 3d": 16, "Ca 3d": 10, "the rest": 13}, "states_at_the_fermi_level_per_eV_per_atom_of_its_element": {"Ca 3d": 0.39, "Y 4d": 0.87, "Ni 3d": 0.32, "Al 3p": 0.39}}, "ground_state": {"method": "r²SCAN", "program": "our DFT code", "energy_above_hull_meV_per_atom": 9, "magnetic_order": "none"}, "notes_on_the_results": {"notes": ["Within 1.5 eV of the Fermi level the density of states, per eV and atom and averaged over about 0.1 eV, is highest (0.88) at the lower end of that range. Within 1.5 eV of the Fermi level it is lowest (0.18) at +0.90 eV."]}, "run_times": {"this_property": ["Our DFT code, r²SCAN single point with density of states, 2 runs (8 atoms, 500 k-points, 3,240-point k-mesh for the density of states): 40 to 44 s each on 16 vCPUs (AMD EPYC).", "Of these, the runs added for the analysis of the shells (methods run: r²SCAN) used 11 vCPU-minutes.", "Of these, the runs added for the analysis of the Fermi level (methods run: r²SCAN) used 12 vCPU-minutes.", "A calculation may also rest on runs that weren't added for it."]}}